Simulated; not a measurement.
{"what": "the Al 2p and O 1s XPS lines at a defect", "defect": "a vacancy of O", "place": "2.2 Å into the amorphous Al₂O₃ from interface 2, the C face, (000-1), of 4H-SiC under Al₂O₃", "stack": "Al₂O₃ on 4H-SiC(0001)", "series": ["XPS lines: the O vacancy in a stack of Al₂O₃ on 4H-SiC(0001), by its depth at interface 2, the C face, (000-1), of 4H-SiC under Al₂O₃"], "model": "The clean cell has 285 atoms and is 11.1 × 11.1 Å in the plane. It repeats 12 Å of 4H-SiC and 12 Å of amorphous Al₂O₃, with no vacuum. The cell is a periodic stack of 12 Å of 4H-SiC(0001), at its own r²SCAN lattice in the plane, and 12 Å of amorphous Al₂O₃, of about 3.1 g/cm³. The channel's two faces have 13 Si–O, 7 C–Al, 6 C–O, 2 C–H and 2 Si–H bonds. The film has just enough oxygen to close every shell. The learned potentials NEP89 and PET-MAD melted the film and cooled it over about 90 ps, with restraints that kept the faces' chosen bonds, the layers and a small dipole, and kept it from crystallising. It was chosen from several such quenches for a clean gap and a weak field in the channel, in r²SCAN. r²SCAN made and undid 12 defects in it, to let it settle, and relaxed its atoms and its period. A real interface has many local structures, and this is only one model. The disorder of so small a cell leaves a built-in field of about 0.9 V/nm in the film, in HSE06, which shifts its levels with depth.", "method": "XPS binding energies by ΔSCF in VASP 6.6.1, with plane waves to 420 eV and PAW potentials, in the screened hybrid HSE06, the meta-GGA r²SCAN and the GGA PBEsol, each self-consistent. A binding energy is the total energy with one core electron taken from one atom, less the ground state's, with the atoms held. The valence electrons relax about the hole. The hole is spherical and has no spin, and the other core electrons are frozen, so there are no multiplets, spin–orbit splittings, satellites or widths. The structures were relaxed beforehand in our DFT code's HSE06. The runs have the one k-point (¼, ¼, ¼). The electron leaves the cell, and the hole's periodic images are removed by this study's own solution of Komsa and Pasquarello's model, with the layers' calculated optical permittivities. That leaves a lone hole at its nearest interface, with the thick layer on each side going on for ever, and with any layer of under 8.5 Å between them as it is. No layer has free carriers. The defect has the lowest form that a search found near its site, from starts that were built by rule or proposed by learned potentials. It's named as it was built, and its bonds show what it became. Only a few of the added and near atoms have a hole. Most near ones were picked for a bond to an added atom or for the largest change of their potential in our DFT code, so they aren't typical. Each charge has the spin that a search for lower electronic states found in our DFT code, and keeps it with the hole. Of the charges that stayed at the defect, those given are up to three that HSE06 has lowest as the Fermi level crosses the gap of 4H-SiC, with the one at its top, and the neutral one of a bare O vacancy. None under −4 was tried, and those over +4 only for some impurities and added protons. The defect's own images are removed by that model too, with static permittivities, and its cell is lined up with the clean stack at the far atoms. The PAW files are Al_GW, C, H, O and Si_GW. VASP's warning from BRMIX comes once, as a charged cell's run starts from neutral atoms' densities, and is harmless there. Where mixing didn't settle, a run went on by direct minimisation, and any error from FEXCP is that first try's.", "known_errors": "Against measurements, this study's HSE06 values (r²SCAN's at metals) were off on average by 0.32 eV (28.4%) in 55 shifts of atoms at interfaces or defects (with the right sign in 50 of the 51 of 0.3 eV or more), 0.33 eV (12.1%) in 16 shifts between layers (with the right sign in 16 of the 16 of 0.3 eV or more) and 0.42 eV (42% of a typical shift of 1 eV) in 38 lines counted from another element's or from a metal's Fermi level. Our marks are 25% with nine right signs in ten for each of the first two groups, and 0.5 eV for the third. By those, the first misses. Without GeO₂'s values, whose miss led us to change Ge's PAW file, the first group was 0.29 eV (26.6%) off, and the first misses. 49 more measured values have no calculated one. A measured peak's assignment to a bonding is itself often inferred, and some were measured on another shell, as Ga's and Ge's 3d. Of the shifts in the first two groups, O's 12 were 0.50 eV (32.1%) off. As a test of the frozen core, HSE06's shifts between gas molecules were set against all-electron ΔSCF in PySCF: Al 2p was, on average over 2 shifts, 0.15 eV (12%) off; O 1s was, on average over 15 shifts, 0.02 eV (1%) off. In r²SCAN, a cell of twice the area moved six shifts in three clean stacks by up to 0.04 eV (4% of a shift of 1 eV), and a 4 × 4 mesh of k-points by up to 0.01. A shift between two layers includes this model's interface dipole. Its error can only be judged from the band offsets, which have the functional's own error too. In our DFT code's HSE06 its barrier for holes from 4H-SiC into amorphous Al₂O₃, at its (0001) face, is 0.25 eV (14%) under one laboratory's measurement. Over this study's defects the size checks average 0.02, 0.03 and 0.07 eV at charges 0, ±1 and ±2 (about 9, 3 and 6% of the initial-state changes), though far-reaching forms have none. At ±3 and ±4, where few have one, the correction for the defect's images averages 0.4 eV (25%). No higher charge has one, so those are the least sure. ", "notes": ["With the defect in charge +2, 6 bonds beyond the defect's own atoms have formed or broken, so the changes include a rearrangement of the stack.", "No value is given where the far atoms' levels don't move as a lone hole would move them, so that its images can't be removed. That is so in PBEsol for Al207 in charge +2."], "conventions": "A shift is positive where the binding energy is higher, and counts from a layer's mean line in the clean stack: Al 2p and O 1s from that of the amorphous Al₂O₃. A mean line is that of the layer's regular inner atoms, with their mean initial state and the mean screening of up to three of them. A shift's initial-state part is that of the core's Kohn–Sham level in the ground state, and its final-state part is the rest, which comes from how the hole is screened. Each binding energy is calculated as a difference from the same line in a gas, and put on an absolute scale by the measured Al 2p at 79.33 eV in Al(C₅H₇O₂)₃ (as given in Schaaf, Lawrence Berkeley Laboratory preprint LBL-4176, 1975, on an old scale that is probably about 0.2 eV low) and O 1s at 539.9 eV in H₂O (as given in Huang, J. Chem. Theory Comput., 20, 7990, 2024). A shift uses no measured value. The valence edge of 4H-SiC is its bulk's, at the layer's middle in the clean stack, in each functional's own bands, and a crystal's includes spin–orbit coupling. Its distance from this cell's last filled level is our DFT code's, with r²SCAN's for PBEsol. A measurement from the Fermi level is higher by that level's height over the edge. An IAO charge is an atom's charge in our DFT code's intrinsic atomic orbitals, in HSE06, without the hole. Atoms keep their numbers in the clean stack. A depth counts from the plane that divides two layers, which an interface's own atoms can lie on either side of. Interface 1 is the Si face, (0001), of 4H-SiC under Al₂O₃. Interface 2 is the C face, (000-1), of 4H-SiC under Al₂O₃. Added atoms follow the last. A change is an atom's binding energy with the defect, less its own in the clean stack. Places in Å count from the defect's centre, with z across the layers. A size check is what a cell of twice the area, relaxed again, would add to a line's initial-state part, going by the potential at that atom in our DFT code's HSE06. The values don't include it.", "mean_lines_of_the_clean_stack": [{"line": "Al 2p", "layer": "amorphous Al₂O₃", "inner_atoms": 27, "of_which_a_hole_counts_in_the_mean": 3, "shift_eV": "the zero", "Al 2p binding energy from the valence edge of 4H-SiC, eV": {"HSE06": 74.03, "r²SCAN": 74.46, "PBEsol": 74.61}, "standard_deviation_of_their_initial_state_shifts_in_PBEsol_eV": 0.41, "slope_of_the_layer's_initial_state_shifts_along_z_in_PBEsol_eV_per_nm": 0.51, "part of the line that is screening by the other layers, in the continuum model, eV": -0.1}, {"line": "O 1s", "layer": "amorphous Al₂O₃", "inner_atoms": 37, "of_which_a_hole_counts_in_the_mean": 3, "shift_eV": "the zero", "O 1s binding energy from the valence edge of 4H-SiC, eV": {"HSE06": 530.47, "r²SCAN": 530.97, "PBEsol": 531.19}, "standard_deviation_of_their_initial_state_shifts_in_PBEsol_eV": 0.49, "slope_of_the_layer's_initial_state_shifts_along_z_in_PBEsol_eV_per_nm": 0.51, "part of the line that is screening by the other layers, in the continuum model, eV": -0.11}], "the_same_atoms_in_the_clean_stack": [{"atom": "Al207", "place": "1.6 Å into the amorphous Al₂O₃ from interface 2", "bonds_angstrom": {"O170": 1.752, "O178": 1.754, "O237": 1.885, "O282": 1.902, "O171": 1.935}, "iao_charge": 1.28, "Al 2p shift, eV": {"HSE06": -0.38, "r²SCAN": -0.37, "PBEsol": -0.36}, "parts_of_PBEsol's_shift_eV": {"initial_state": -0.09, "final_state": -0.27}}, {"atom": "O240", "place": "4.3 Å into the amorphous Al₂O₃ from interface 2", "bonds_angstrom": {"Al186": 1.759, "Al193": 1.82, "Al255": 1.883}, "bond_angles_degrees": [98, 108, 135], "iao_charge": -0.9, "O 1s shift, eV": {"HSE06": -0.84, "r²SCAN": -0.83, "PBEsol": -0.8}, "parts_of_PBEsol's_shift_eV": {"initial_state": -0.73, "final_state": -0.07}}, {"atom": "O256", "place": "1.9 Å into the amorphous Al₂O₃ from interface 2", "bonds_angstrom": {"Al249": 1.865, "Al193": 1.871, "Al176": 1.913}, "bond_angles_degrees": [118, 119, 122], "iao_charge": -0.88, "O 1s shift, eV": {"HSE06": -0.6, "r²SCAN": -0.59, "PBEsol": -0.56}, "parts_of_PBEsol's_shift_eV": {"initial_state": -0.07, "final_state": -0.49}}, {"atom": "O282", "place": "3.1 Å into the amorphous Al₂O₃ from interface 2", "bonds_angstrom": {"Al270": 1.682, "Al183": 1.798, "Al207": 1.902}, "bond_angles_degrees": [93, 112, 142], "iao_charge": -0.93, "O 1s shift, eV": {"HSE06": -0.73, "r²SCAN": -0.73, "PBEsol": -0.68}, "parts_of_PBEsol's_shift_eV": {"initial_state": -0.63, "final_state": -0.05}}], "with_the_defect": [{"charge": "+2", "net_spin_moment_mu_B": 0, "Fermi levels at which our DFT code's HSE06 has it lowest of the charges that stayed at the defect, in eV over the valence edge of 4H-SiC where that layer comes nearest, in a gap of 3.13 eV": [0.0, 1.74], "place": "2.1 Å into the amorphous Al₂O₃ from interface 2", "new_bonds_angstrom": {"O170–Al244": 2.14, "Al176–O282": 2.08, "Al183–O240": 1.77, "Al183–O256": 1.85, "Al197–O278": 2.12, "Al207–O212": 2.01}, "broken_bonds_angstrom": {"Al183–O212": 3.38, "Al183–O282": 2.67, "O227–Al255": 2.84, "Al233–O252": 2.41, "O240–Al255": 2.82}, "atoms_with_a_hole": [{"atom": "Al207", "which": "1.7 Å from the defect's centre", "place": "1.9 Å into the amorphous Al₂O₃ from interface 2", "bonds_angstrom": {"O237": 1.816, "O282": 1.834, "O170": 1.845, "O171": 1.961, "O212": 2.009}, "iao_charge": 1.28, "Al 2p shift, eV": {"HSE06": 1.01, "r²SCAN": 0.93}, "change_eV": {"HSE06": 1.39, "r²SCAN": 1.3}}, {"atom": "O240", "which": "4.1 Å from the defect's centre", "place": "4.4 Å into the amorphous Al₂O₃ from interface 2", "bonds_angstrom": {"Al183": 1.769, "Al186": 1.782, "Al193": 1.812}, "bond_angles_degrees": [96, 108, 156], "iao_charge": -0.89, "O 1s shift, eV": {"HSE06": 1.07, "r²SCAN": 1.05, "PBEsol": 0.97}, "parts_of_PBEsol's_shift_eV": {"initial_state": 1.02, "final_state": -0.05}, "change_eV": {"HSE06": 1.91, "r²SCAN": 1.89, "PBEsol": 1.76}, "parts_of_PBEsol's_change_eV": {"initial_state": 1.75, "final_state": 0.01}}, {"atom": "O256", "which": "2.4 Å from the defect's centre", "place": "2.2 Å into the amorphous Al₂O₃ from interface 2", "bonds_angstrom": {"Al183": 1.849, "Al249": 1.868, "Al176": 2.037, "Al193": 2.268}, "iao_charge": -0.85, "O 1s shift, eV": {"HSE06": 1.04, "r²SCAN": 1.02, "PBEsol": 0.95}, "parts_of_PBEsol's_shift_eV": {"initial_state": 1.53, "final_state": -0.58}, "change_eV": {"HSE06": 1.64, "r²SCAN": 1.61, "PBEsol": 1.51}, "parts_of_PBEsol's_change_eV": {"initial_state": 1.6, "final_state": -0.09}}, {"atom": "O282", "which": "1.9 Å from the defect's centre", "place": "2.5 Å into the amorphous Al₂O₃ from interface 2", "bonds_angstrom": {"Al270": 1.781, "Al207": 1.834, "Al176": 2.075}, "bond_angles_degrees": [91, 105, 149], "iao_charge": -0.87, "O 1s shift, eV": {"HSE06": 0.24, "r²SCAN": 0.22, "PBEsol": 0.18}, "parts_of_PBEsol's_shift_eV": {"initial_state": 0.73, "final_state": -0.55}, "change_eV": {"HSE06": 0.97, "r²SCAN": 0.95, "PBEsol": 0.85}, "parts_of_PBEsol's_change_eV": {"initial_state": 1.36, "final_state": -0.51}}], "near_atoms_angstrom": {"Al207": [1.66, 0.32, 0.21], "O282": [1.3, -1.37, -0.38], "Al249": [-1.55, -0.56, 1.13], "O227": [-1.96, 0.6, -0.24], "O212": [1.3, 0.87, -1.69], "O256": [-1.29, -1.99, -0.05], "O171": [1.28, 1.85, 1.38], "Al183": [-0.92, -1.67, -1.84], "O252": [-0.95, -0.12, -2.69], "Al251": [-1.74, 2.35, 0.07], "O170": [2.44, -0.54, 1.64], "C4": [-0.71, -0.53, 2.92], "Al176": [0.35, -3.19, -0.08], "O166": [-1.42, 2.6, 1.69], "O237": [3.23, 1.14, -0.18], "O174": [-0.33, 3.41, -0.47], "Al209": [0.49, 1.05, -3.32], "O240": [-2.52, -2.33, -2.21]}, "PBEsol's initial-state changes of the near atoms' lines, with no hole, eV": {"Al207 2p": 1.39, "O282 1s": 1.36, "Al249 2p": 0.99, "O227 1s": 0.98, "O212 1s": 0.98, "O256 1s": 1.6, "O171 1s": 0.79, "Al183 2p": 0.85, "O252 1s": 1.36, "Al251 2p": 0.22, "O170 1s": 0.57, "C4 1s": 1.02, "Al176 2p": 0.61, "O166 1s": 0.48, "O237 1s": 0.08, "O174 1s": 0.43, "Al209 2p": 1.33}}, {"charge": "0", "net_spin_moment_mu_B": 0, "Fermi levels at which our DFT code's HSE06 has it lowest of the charges that stayed at the defect, in eV over the valence edge of 4H-SiC where that layer comes nearest, in a gap of 3.13 eV": [1.74, 3.13], "place": "2.1 Å into the amorphous Al₂O₃ from interface 2", "new_bonds_angstrom": {"O170–Al244": 2.15, "Al176–O282": 2.14, "Al207–Al249": 2.71}, "atoms_with_a_hole": [{"atom": "Al207", "which": "1.5 Å from the defect's centre", "place": "1.5 Å into the amorphous Al₂O₃ from interface 2", "bonds_angstrom": {"O170": 1.803, "O237": 1.931, "O171": 1.957, "O282": 1.982, "Al249": 2.712}, "iao_charge": 0.81, "Al 2p shift, eV": {"HSE06": -1.3, "r²SCAN": -1.34, "PBEsol": -1.16}, "parts_of_PBEsol's_shift_eV": {"initial_state": -0.25, "final_state": -0.91}, "change_eV": {"HSE06": -0.91, "r²SCAN": -0.97, "PBEsol": -0.8}, "parts_of_PBEsol's_change_eV": {"initial_state": -0.17, "final_state": -0.63}, "size_check_eV": -0.03}, {"atom": "O240", "which": "3.9 Å from the defect's centre", "place": "4.3 Å into the amorphous Al₂O₃ from interface 2", "bonds_angstrom": {"Al186": 1.759, "Al193": 1.809, "Al255": 1.886}, "bond_angles_degrees": [98, 110, 132], "iao_charge": -0.9, "O 1s shift, eV": {"HSE06": -0.71, "r²SCAN": -0.71, "PBEsol": -0.68}, "parts_of_PBEsol's_shift_eV": {"initial_state": -0.6, "final_state": -0.08}, "change_eV": {"HSE06": 0.13, "r²SCAN": 0.12, "PBEsol": 0.11}, "parts_of_PBEsol's_change_eV": {"initial_state": 0.13, "final_state": -0.02}, "size_check_eV": -0.01}, {"atom": "O256", "which": "2.5 Å from the defect's centre", "place": "2.1 Å into the amorphous Al₂O₃ from interface 2", "bonds_angstrom": {"Al249": 1.897, "Al176": 1.925, "Al193": 1.928}, "bond_angles_degrees": [119, 120, 121], "iao_charge": -0.87, "O 1s shift, eV": {"HSE06": -0.73, "r²SCAN": -0.72, "PBEsol": -0.68}, "parts_of_PBEsol's_shift_eV": {"initial_state": 0.07, "final_state": -0.75}, "change_eV": {"HSE06": -0.13, "r²SCAN": -0.13, "PBEsol": -0.11}, "parts_of_PBEsol's_change_eV": {"initial_state": 0.14, "final_state": -0.25}, "size_check_eV": 0.05}, {"atom": "O282", "which": "2.0 Å from the defect's centre", "place": "2.6 Å into the amorphous Al₂O₃ from interface 2", "bonds_angstrom": {"Al270": 1.77, "Al183": 1.806, "Al207": 1.982, "Al176": 2.137}, "iao_charge": -0.87, "O 1s shift, eV": {"HSE06": 0.01, "r²SCAN": 0.0, "PBEsol": 0.04}, "parts_of_PBEsol's_shift_eV": {"initial_state": 0.52, "final_state": -0.48}, "change_eV": {"HSE06": 0.74, "r²SCAN": 0.73, "PBEsol": 0.72}, "parts_of_PBEsol's_change_eV": {"initial_state": 1.15, "final_state": -0.43}, "size_check_eV": -0.04}], "near_atoms_angstrom": {"Al207": [1.3, 0.29, 0.63], "Al249": [-1.3, -0.43, 0.96], "O282": [1.4, -1.38, -0.43], "Al183": [0.35, -0.95, -1.82], "O227": [-2.17, 0.56, -0.51], "O256": [-1.35, -2.1, 0.08], "O212": [1.47, 0.41, -2.29], "Al251": [-1.72, 2.25, 0.01], "O171": [1.43, 1.98, 1.61], "O252": [-0.8, -0.09, -2.89], "O170": [2.37, -0.65, 1.74], "O237": [2.92, 1.01, -0.12], "C4": [-0.7, -0.55, 2.97], "Al176": [0.25, -3.16, -0.12], "O166": [-1.39, 2.46, 1.65], "O174": [-0.29, 3.41, -0.45], "O276": [0.34, -2.78, -2.04], "O240": [-2.67, -1.9, -2.16]}, "PBEsol's initial-state changes of the near atoms' lines, with no hole, eV": {"Al207 2p": -0.17, "Al249 2p": -0.04, "O282 1s": 1.15, "Al183 2p": 0.5, "O227 1s": 0.15, "O256 1s": 0.14, "O212 1s": 0.58, "Al251 2p": -0.04, "O171 1s": -0.26, "O252 1s": 0.25, "O170 1s": 0.09, "O237 1s": -0.31, "C4 1s": 0.06, "Al176 2p": 0.09, "O166 1s": -0.02, "O174 1s": -0.05, "O276 1s": 0.01}}], "agreement_of_the_functionals_on_the_changes": {"margin": 0.1, "all methods": {"on_each_atom's_sign": {"agree": 8, "disagree": 0}, "on_each_pair's_order": {"agree": 28, "disagree": 0}}, "r²SCAN against HSE06": {"on_each_atom's_sign": {"agree": 8, "disagree": 0}, "on_each_pair's_order": {"agree": 28, "disagree": 0}, "mean_difference": -0.03, "mean_absolute_difference_as_percent_of_the_mean_size": 3.1, "mean_absolute_difference_in_changes_between_atoms_as_percent_of_their_mean_size": 2.9}, "PBEsol against HSE06": {"on_each_atom's_sign": {"agree": 7, "disagree": 0}, "on_each_pair's_order": {"agree": 21, "disagree": 0}, "mean_difference": -0.0443, "mean_absolute_difference_as_percent_of_the_mean_size": 8.9, "mean_absolute_difference_in_changes_between_atoms_as_percent_of_their_mean_size": 9.2}}, "median minutes for one hole on 32 CPUs, with each functional starting from the last one's orbitals": {"PBEsol": 2.8, "r²SCAN": 3.5, "HSE06": 18.8}, "run_times": ["single points of the ground state in VASP, in PBEsol, then r²SCAN, then HSE06, 3 runs (284 to 285 atoms): 1,320 to 2,871 s each on 32 vCPUs (AMD EPYC, Intel Xeon).", "single points with a core hole in VASP, in PBEsol, then r²SCAN, then HSE06, 18 runs (284 to 285 atoms): 974 to 3,715 s each on 32 vCPUs (AMD EPYC, Intel Xeon)."]}